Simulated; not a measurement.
{"formula": "Rh4Al21", "space_group": "Cmce", "property": "relaxed structure and formation energy", "method": {"name": "r²SCAN", "program": "dft", "known_error": "On alloys and other crystals with few anions or none in our tests, it missed measured formation enthalpies by 0.05 eV per atom and volumes by 1.5% on average. Its competing phases and elements may have used any of our builds. Put on one zero, their energies agreed within 0.13 meV per atom in nine of ten, but about one magnetic run in fifty ended in another state."}, "notes": ["A learned potential took the relaxation's first steps, and DFT finished it. No distortion of lower symmetry was looked for, except any that an order of spins or orbitals brings, so the crystal may be unstable against one.", "The hull is built from a list of measured and predicted phases of these elements, in the same method. Most of those were relaxed by a learned potential and then loosely by DFT, which in a few left the potential's cell as it was.", "In our tests the cohesive energies of 22 transition metals missed by 0.4 eV per atom on average, and a compound carries its elements' errors in proportion.", "The states at the Fermi level are averaged over about 0.1 eV.", "A label such as Rh1 counts that element's sites, in the structure's order.", "The formation energy is relative to fcc Rh and fcc Al.", "Our list of phases has no other structure of this formula, so none was compared."], "structure": {"cell": {"a": 40.429, "b": 6.372, "c": 6.383}, "sites": [["Rh", "8d", 0.0598, 0, 0], ["Rh", "8d", 0.1803, 0, 0], ["Al", "4a", 0, 0, 0], ["Al", "8d", 0.1195, 0, 0], ["Al", "8d", 0.2412, 0, 0], ["Al", "16g", 0.0344, 0.1534, 0.3465], ["Al", "16g", 0.0849, 0.1541, 0.6543], ["Al", "16g", 0.1529, 0.1525, 0.6524], ["Al", "16g", 0.2029, 0.1536, 0.3465]], "relaxed_in": "r²SCAN", "before_relaxation": {"source": "a guess, made by putting other elements into another crystal's structure, and relaxing or resizing it with learned potentials", "space_group": "Cmce", "cell": {"a": 40.701, "b": 6.341, "c": 6.351}, "sites": [["Rh", "8d", 0.0596, 0, 0], ["Rh", "8d", 0.18, 0, 0], ["Al", "4a", 0, 0, 0], ["Al", "8d", 0.1194, 0, 0], ["Al", "8d", 0.2411, 0, 0], ["Al", "16g", 0.0346, 0.1518, 0.3479], ["Al", "16g", 0.0843, 0.1524, 0.6526], ["Al", "16g", 0.1529, 0.1504, 0.6507], ["Al", "16g", 0.2025, 0.1534, 0.3469]]}}, "values": {"formation_energy_eV_per_atom": -0.45, "energy_above_hull_meV_per_atom": 5, "cohesive_energy_eV_per_atom": 4.34, "band_gap_eV": 0.0, "states_at_fermi_level_per_eV_per_atom": 0.22, "unenhanced_sommerfeld_coefficient_mJ_per_K2_per_mol_of_atoms": 0.51, "density_g_per_cm3": 3.95, "volume_Å3_per_atom": 16.44, "magnetic_order": "none", "dimensions_of_bonding": 3, "is_polar": false, "nearest_neighbours_Å": {"Rh–Al": 2.42}, "neighbours": {"Rh1 and Rh2": "10 Al at 2.42 to 2.66 Å", "Al1 and Al2": "2 Rh at 2.42 to 2.45 Å (180° apart) and 8 Al at 2.77 to 2.79 Å", "Al3": "1 Rh at 2.47 Å and 6 Al (2 at 2.65 and 4 at 2.87 Å)", "Al4, Al5, Al6 and Al7": "2 Rh at 2.58 to 2.66 Å and 7 Al at 2.65 to 2.87 Å"}, "lowest_mixture_of_other_formulas": [{"formula": "Rh2Al9", "space_group": "P2_1/c", "share_of_atoms": 0.88, "formation_energy_eV_per_atom": -0.517, "structure_is_from": "the Materials Project"}, {"formula": "Al", "share_of_atoms": 0.12}], "energy_above_that_mixture_meV_per_atom": 5}, "notes_on_the_results": {"notes": ["The relaxed crystal is itself among the listed phases, one built by analogy with a form of Rh₄Ga₂₁.", "No moments survive from a start with parallel spins."]}, "run_times": {"relaxation_and_ground_state": ["The learned potential PET-MAD, first guess at the structure, which DFT may not use (50 atoms): 10 s on 4 vCPUs (AMD EPYC).", "r²SCAN single point, 4 runs (50 atoms): from 12 s (60 k-points, light settings) to 30 s (60 k-points, spin-polarised, light settings) on 16 vCPUs (AMD EPYC), summing to 84 s.", "r²SCAN relaxation (50 atoms, 60 k-points, 5 steps): 25 s on 16 vCPUs (AMD EPYC).", "r²SCAN single point with band energies (50 atoms, 72 k-points, bands at 99 k-points): 49 s on 16 vCPUs (AMD EPYC).", "Together these used 43 vCPU-minutes."]}}